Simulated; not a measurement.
{"formula": "Ca5TaN4F2", "space_group": "Amm2", "property": "electric field gradients and quadrupole couplings", "method": {"name": "r²SCAN", "program": "dft", "known_error": "In our tests on 74 crystals, none a known magnet or with a U, 83 quadrupole couplings lay typically 10% from the measured ones, but small ones can be far off, and in four salts with nearly degenerate d orbitals Fe's Mössbauer splittings were mostly 1.6 to 3 times too large."}, "notes": ["The gradients are for atoms at rest. Vzz is the tensor's principal value of largest size. A coupling is the size of eQVzz/h, for the isotope's tabulated quadrupole moment Q (Stone, IAEA, INDC(NDS)-0833, 2021). A site's number counts its element's sites in the structure's order.", "Spin–orbit coupling is left out, which can move the gradients at and beside Ta. In our tests it moved some heavy elements' by next to nothing, and Bi's in Bi₂Se₃ by over half.", "The gradients are those of the magnetic state, whose order, uneven filling of the orbitals or slight distortion can give a site a gradient or an asymmetry that the structure's symmetry forbids. Where it makes a site's atoms differ, the largest is given. An NQR line leaves out the hyperfine field of that order, which would split it.", "The remaining notes are on the crystal's structure and ground state.", "r²SCAN can choose the wrong magnetic order, or give one to a crystal that really has none."], "caution": "Some of these results are doubtful; see the notes after them.", "values": {"sites": {"Ca1": {"Vzz_1e21_V_per_m2": 4.2, "asymmetry": 0.99, "isotope": "43Ca", "quadrupole_coupling_size_MHz": 4.14, "highest_NQR_line_MHz": 0.795}, "Ca2": {"Vzz_1e21_V_per_m2": -3.63, "asymmetry": 0.48, "isotope": "43Ca", "quadrupole_coupling_size_MHz": 3.58, "highest_NQR_line_MHz": 0.748}, "Ta": {"Vzz_1e21_V_per_m2": 1.69, "asymmetry": 0.67, "isotope": "181Ta", "quadrupole_coupling_size_MHz": 130, "highest_NQR_line_MHz": 26.5}, "N1": {"Vzz_1e21_V_per_m2": -1.9, "asymmetry": 0.97, "Vzz_axis": "at 19° to its shortest bond (to Ta)", "isotope": "14N", "quadrupole_coupling_size_MHz": 0.94, "highest_NQR_line_MHz": 0.933}, "N2": {"Vzz_1e21_V_per_m2": -1.63, "asymmetry": 0.84, "Vzz_axis": "at 23° to its shortest bond (to Ta)", "isotope": "14N", "quadrupole_coupling_size_MHz": 0.804, "highest_NQR_line_MHz": 0.772}, "F": {"Vzz_1e21_V_per_m2": 1.57, "asymmetry": 0.94}}}, "structure": {"cell": {"a": 6.943, "b": 9.636, "c": 5.789}, "sites": [["Ca", "2a", 0, 0, 0], ["Ca", "8f", 0.2705, 0.1762, 0.4983], ["Ta", "2b", 0.5, 0, 0.0085], ["N", "4c", 0.2759, 0, 0.2105], ["N", "4e", 0.5, 0.1669, 0.8122], ["F", "4d", 0, 0.2226, 0.8186]], "relaxed_in": "r²SCAN", "starting_structure": "a calculated one from the Alexandria database"}, "ground_state": {"method": "r²SCAN", "program": "dft", "energy_above_hull_meV_per_atom": 82, "magnetic_order": "ferromagnetic", "kind_of_order_is_decided_in_this_method": false}, "notes_on_the_results": {"notes": ["By Löwdin's projections, N1's p orbital along the axis of Vzz holds 1.44 electrons, and the two across it 1.43 each on average; N2's p orbital along the axis of Vzz holds 1.44 electrons, and the two across it 1.44 each on average. These counts move charge from anions to cations, so they compare only between sites with like neighbours, and to about 0.03 electron. In our tests an imbalance of under 0.2 electron followed the gradient poorly.", "Where the asymmetry is near 1, Vzz's sign and axis say little.", "The remaining notes are on the crystal's structure and ground state.", "The magnetic order is undecided, since a rougher run with opposed spins, which are slight within the atomic spheres, ended near or below parallel spins and wasn't followed up.", "In r²SCAN, a gap as narrow as this crystal's is often half the real one, or less."]}, "run_times": {"this_property": ["r²SCAN single point with electric field gradients (12 atoms, 192 k-points, spin-polarised): 77 s on 4 vCPUs (AMD EPYC).", "r²SCAN single point (12 atoms, 192 k-points, spin-polarised): 81 s on 4 vCPUs (AMD EPYC).", "Together these used 11 vCPU-minutes."]}}